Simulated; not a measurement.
{"formula": "KMgNpCl6", "space_group": "P-31c", "property": "refractive index and optical absorption", "method": {"name": "r²SCAN+rVV10 by independent particles, moved to HSE06's gap, without excitons, local fields, phonons or spin–orbit coupling", "program": "dft", "known_error": "We have no test on magnets, and in our tests on 54 other crystals with direct gaps over 1.2 eV, it missed the refractive index measured below the gap by 3% on average."}, "notes": ["In a magnet one shift for all transitions is crude, and those within an ion's own shell, which colour many such crystals, are missing. With Np, spin–orbit coupling could lower the edge by anything from almost nothing to about 1.2 eV, and no value from this spectrum is corrected for that. If p, d or f levels of Np form a band edge, spin–orbit coupling mixes them, which can brighten a weak or forbidden transition, though not one that parity forbids, and can shrink the spread between polarisations. r²SCAN+rVV10 misplaces the f levels of Np, so the transitions from or to them are unreliable.", "Spin–orbit coupling, which is left out, splits a partly filled f shell, and may change the gap and this spectrum markedly.", "The onsets share the error of HSE06's gap. We have no test on such magnets, and in our tests on four magnetic dioxides of actinides HSE06 missed the measured gap by 0.3 eV on average.", "Coordinates of k are in the reciprocal axes of the conventional cell.", "The remaining notes are on the crystal's structure and ground state.", "A partly filled 5f shell has several states in r²SCAN, and a calculation can end in one that is up to 0.1 eV per atom above the lowest, with another gap and another ranking of the magnetic orders.", "The ground state's moments on neptunium are the spins alone, without the orbital moments that spin–orbit coupling brings. The real moments on neptunium, and their order, may be quite different, or they may vanish.", "r²SCAN puts the filled 5f levels of neptunium too high and the empty ones too low, so the real gap may be much wider than r²SCAN's, as it was by 1.5 to 2 eV in our tests of three dioxides.", "With spin–orbit coupling a gap in r²SCAN+rVV10 is usually too narrow, so it needn't be nearer the real one than the gap without.", "r²SCAN+rVV10 can choose the wrong magnetic order, or give one to a crystal that really has none."], "caution": "The crystal's structure or ground state is in some doubt; see the notes after the results.", "structure": {"cell": {"a": 6.902, "c": 12.786}, "sites": [["K", "2b", 0, 0, 0], ["Mg", "2c", "1/3", "2/3", 0.25], ["Np", "2d", "2/3", "1/3", 0.25], ["Cl", "12i", 0.0269, 0.3807, 0.1369]], "relaxed_in": "r²SCAN+rVV10", "starting_structure": "a calculated one from the Alexandria database"}, "values": {"refractive_index_at_long_wavelengths": 1.64, "electronic_permittivity": 2.7, "refractive_index_at_589_nm": 1.66, "refractive_index_at_589_nm_by_polarisation": {"across c": 1.68, "along c": 1.63}, "birefringence_at_long_wavelengths": 0.04, "birefringence_at_589_nm": 0.045, "abbe_number": 46, "onset_of_direct_absorption_at_1_per_μm_eV": 5.03, "onset_above_band_gap_eV": 1.09, "onset_of_direct_absorption_at_10_per_μm_eV": 5.14, "direct_absorption_at_589_nm_per_μm": 0, "efficiency_of_an_ideal_solar_cell_0.5_μm_thick_by_direct_absorption_percent": 0.0}, "ground_state": {"method": "r²SCAN+rVV10", "program": "dft", "energy_above_hull_meV_per_atom": 71, "magnetic_order": "ferromagnetic", "kind_of_order_is_decided_in_this_method": false}, "notes_on_the_results": {"notes": ["Every transition is moved up by 1.96 eV, which makes the least direct gap 3.98 eV, as in HSE06. The band gap in HSE06 is 3.94 eV, and without phonons nothing is absorbed between the two.", "The transition across r²SCAN+rVV10's least direct gap, at a point near k = (0.61, −0.28, 0.42), is forbidden or nearly so: its Kane energy 2|p|²/m is under 0.01 eV. No transition at that point up to 3.0 eV higher has a mean Kane energy of 1 eV.", "Direct absorption that is under 1 per μm, but can still matter in a thick piece, begins at the least direct gap of 3.98 eV.", "Some polarisation reaches 1 per μm at 5.01 eV, and at 5.13 eV all of them do, a spread of 0.11 eV. By axis, it is first reached at 5.01 eV across c and 5.13 eV along c.", "Up to 11 eV, the mean ε₂, smoothed by 0.1 eV, has peaks of 1.0 at 5.3 eV and 2.5 at 8.9 eV.", "The remaining notes are on the crystal's structure and ground state.", "The magnetic order is undecided, since the lowest states are too close to rank with confidence."]}, "run_times": {"this_property": ["HSE06 single point with band energies (18 atoms, 18 k-points, bands at 3 k-points, spin-polarised): 4.5 min on 16 vCPUs (Intel Xeon).", "HSE06 single point with band energies (18 atoms, 18 k-points, bands at 3 k-points, spin-polarised): 3.9 min on 32 vCPUs (Intel Xeon).", "PBEsol+U single point, 2 runs (18 atoms, 12 k-points, spin-polarised): 25 s to 3.5 min each on 4 vCPUs (Intel Xeon).", "PBEsol+U search for the lowest filling of the orbitals (18 atoms, 12 k-points, spin-polarised, light settings): 71 s on 4 vCPUs (Intel Xeon).", "r²SCAN+rVV10 single point with independent-particle optics, 2 runs (18 atoms, 75 k-points, spin-polarised): 58 s (1 k-point for the optics, 58 empty bands) and 3.7 min (117 empty bands, k·p interpolation between the k-points) on 16 vCPUs.", "Together these used 4.9 vCPU-hours."]}}